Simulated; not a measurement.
{"formula": "Sr2CuO2Br", "space_group": "R-3m", "property": "lattice thermal conductivity", "of": {"temperature_K": 600}, "method": {"name": "the phonons' Boltzmann equation with three-phonon, four-phonon and isotope scattering, and wave-like tunnelling between branches, on forces from r²SCAN", "program": "The DFT code, phono3py 4.13 and FourPhonon 1.3, with our own scripts for the force constants", "known_error": "In our test of r²SCAN near 300 K on 44 crystals that are bonded in three dimensions, it lay typically 13% above single crystals' measured values and 50% above polycrystals', and one in ten was off by a factor of 2."}, "notes": ["The conductivity is a mean over directions, for the perfect lattice as it is at 0 K, whether or not that survives to this temperature.", "The force constants were fitted to the forces in 124 randomly displaced supercells, with Born charges found by perturbation theory with r²SCAN.", "The strongest bonds set the cubic forces' share, which says little of a loosely held atom.", "The carriers' medians are weighted by the heat that each mode carries, and that of the free path needn't be the product of the other two. These medians follow whichever modes still carry the heat, so more scattering can raise them.", "Branches are counted from the lowest at each wavevector.", "The phonons' mesh has 2,025 wavevectors, and a listed mode's share of the heat is that of all its equivalent wavevectors together. The modes nearest Γ also stand for the longer waves that the mesh misses, so their shares, and those of the lowest frequencies, depend on the mesh. The four-phonon rates are sampled at random, so the lifetime and share of a mode that is scattered mostly that way can be far off.", "Tunnelling between branches is in the conductivity, and is left out of the shares of the heat and of the medians.", "Wavevectors q are in the reciprocal axes of the conventional cell.", "The remaining notes are on the crystal's structure and ground state.", "r²SCAN puts Cu's and Ag's filled d levels too high, so such a compound's gap is typically 0.8 to 1.5 eV too narrow, and can close."], "caution": "Some of these results are doubtful; see the notes after them.", "values": {"conductivity_W_per_m_K": 2.4, "conductivity_by_axis_W_per_m_K": {"a": 2.4, "b": 2.4, "c": 2.2}, "isotopically_pure_conductivity_W_per_m_K": 2.4, "conductivity_in_100_nm_grains_W_per_m_K": 2.0, "conductivity_by_axis_within_one_100_nm_grain_W_per_m_K": {"a": 2.1, "b": 2.1, "c": 1.9}, "frequency_below_which_heat_is_carried_in_100_nm_grains_cm-1": {"50%": 64, "90%": 140}, "percent_of_heat_by_the_lowest_three_branches_in_100_nm_grains": 60, "lattice_thermal_diffusivity_mm2_per_s": 1.3, "isochoric_heat_capacity_MJ_per_m3_K": 1.79, "heat_carriers": {"median_free_path_nm": 9.1, "median_speed_km_per_s": 2.0, "median_lifetime_ps": 4.3, "percent_of_heat_capacity_that_carries_half_the_heat": 4.0}, "frequency_below_which_heat_is_carried_cm-1": {"50%": 59, "90%": 118}, "percent_of_heat_by_frequency_cm-1": {"0 to 20": 10, "20 to 40": 18, "40 to 60": 23, "60 to 80": 23, "80 to 100": 11, "100 to 120": 6, "120 to 140": 1, "140 to 160": 1, "160 to 180": 2, "180 to 200": 1, "over 200": 4}, "percent_of_heat_by_branch": {"1": 21, "2": 23, "3": 20, "4": 12, "5": 7, "6": 2, "7 to 18": 15}, "modes_that_carry_the_most_heat": [{"branch": 2, "at": "q = (1/15, 0, 1/3)", "equivalent_wavevectors": 6, "frequency_cm-1": 17, "speed_km_per_s": 2.4, "lifetime_ps": 54, "percent_of_heat": 2.2}, {"branch": 3, "at": "q = (1/15, 0, 0)", "equivalent_wavevectors": 6, "frequency_cm-1": 28, "speed_km_per_s": 4.3, "lifetime_ps": 13, "percent_of_heat": 2.2}, {"branch": 1, "at": "q = (1/15, 0, 1/3)", "equivalent_wavevectors": 6, "frequency_cm-1": 14, "speed_km_per_s": 1.9, "lifetime_ps": 77, "percent_of_heat": 2.0}, {"branch": 3, "at": "q = (0, 1/15, 1/3)", "equivalent_wavevectors": 6, "frequency_cm-1": 30, "speed_km_per_s": 4.0, "lifetime_ps": 17, "percent_of_heat": 1.9}, {"branch": 2, "at": "q = (0, 1/15, 2/3)", "equivalent_wavevectors": 6, "frequency_cm-1": 24, "speed_km_per_s": 2.5, "lifetime_ps": 35, "percent_of_heat": 1.2}, {"branch": 2, "at": "q = (1/15, 0, 0)", "equivalent_wavevectors": 6, "frequency_cm-1": 14, "speed_km_per_s": 2.2, "lifetime_ps": 26, "percent_of_heat": 1.1}, {"branch": 3, "at": "q = (0, 0, 1/3)", "equivalent_wavevectors": 2, "frequency_cm-1": 18, "speed_km_per_s": 4.5, "lifetime_ps": 29, "percent_of_heat": 1.0}, {"branch": 1, "at": "q = (1/15, 1/15, 1/3)", "equivalent_wavevectors": 12, "frequency_cm-1": 23, "speed_km_per_s": 2.2, "lifetime_ps": 18, "percent_of_heat": 1.0}], "heat_capacity_weighted_anharmonic_linewidth_percent_of_frequency": 3.8, "that_linewidth_without_four_phonon_scattering_percent": 2.4, "cubic_forces_at_classical_thermal_displacements_percent_of_harmonic": 29, "four_phonon_percent_of_heat_carrying_phonons_scattering": 25, "tunnelling_percent_of_conductivity": 7}, "structure": {"cell": {"a": 4.043, "c": 28.322}, "sites": [["Sr", "6c", 0, 0, 0.2475], ["Cu", "3a", 0, 0, 0], ["O", "6c", 0, 0, 0.0633], ["Br", "3b", 0, 0, 0.5]], "relaxed_in": "r²SCAN", "starting_structure": "a measured one from the Crystallography Open Database"}, "ground_state": {"method": "r²SCAN", "program": "dft", "energy_above_hull_meV_per_atom": 0, "magnetic_order": "none"}, "notes_on_the_results": {"notes": ["The conductivity would be 52% higher without four-phonon scattering, and 2% lower in the relaxation-time approximation. The rise without four-phonon scattering is more than those collisions' share suggests, partly since it rests on modes with little other scattering, which are sampled coarsely.", "Our own correction for the longest sound waves, which phono3py's mesh samples poorly, gives 6% of the conductivity.", "The grains' walls are taken to scatter every phonon. The conductivity in grains includes 0.18 W/(m K) of tunnelling, which was calculated again with the walls' scattering added to the modes' widths. The values by axis within one grain include tunnelling.", "Tunnelling isn't calculated again for the mean values without four-phonon scattering and with one isotope of each element, but is held at 0.18 W/(m K).", "By the fitted force constants, the lowest optical mode at Γ is 58 cm⁻¹, moving the atoms mostly perpendicular to c, with 85% of its kinetic energy on Sr and 15% on O; and the lowest mode of the waves that double the cell, at q = (0, 0, 3/2), is 32 cm⁻¹, moving the atoms mostly perpendicular to c, with 54% of its kinetic energy on Sr and 36% on Br. Under 40 cm⁻¹ the fit can be off by tens of cm⁻¹, and can hide a weak instability. A mode can be low because its atoms are heavy, so these shares needn't show which atom is held most loosely.", "A separate calculation of its harmonic spectrum, by frozen waves, found no imaginary mode at its own wavevectors."]}, "run_times": {"this_property": ["Drawing of randomly displaced supercells: 1 s on 4 vCPUs (Intel Xeon).", "r²SCAN single point, 128 runs: from 7 s (18 atoms, 2×2×2 k-mesh) to 20 s (30 atoms, 2×2×2 k-mesh) on 4 vCPUs (AMD EPYC), summing to 29 min.", "r²SCAN DFPT permittivity and Born charges with their ground state (6 atoms, 121 k-points, further k-points of its own for the field's response): 17 s on 4 vCPUs (AMD EPYC).", "phono3py and FourPhonon, phonon Boltzmann transport with three-phonon scattering and randomly sampled four-phonon processes, after a fit of force constants to given forces (6 atoms, 2,025 three-phonon q-points): 2.5 min on 16 vCPUs (Intel Xeon).", "Together these used 2.6 vCPU-hours."]}}